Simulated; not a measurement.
{"formula": "CaP", "space_group": "P-62m", "property": "point defect", "of": {"defect": "O on P's site", "site": ["P", "4h", "1/3", "2/3", 0.2007]}, "method": {"name": "DD-RSH-CAM supercell at one k-point, with the atoms held where r²SCAN left them after a search in PBEsol, and corrected for its size", "program": "VASP 6.6.1, with our DFT code for the band gap and the permittivities, and pydefect 0.10.1 for the correction", "known_error": "Seventeen donors' levels were 0.19 eV from measured ones on average, but the six deeper than 0.1 eV were 0.4 off and the worst 1.7."}, "notes": ["Charges from +1 to −1 were calculated, in a supercell of 48 atoms whose images lie 9.5 Å apart. There, at one mean-value k-point, away from Γ, VASP relaxed eleven defect structures with PBEsol, and then, with r²SCAN, the best at each charge that the defect held. A relaxation stops, often at its first step in the second functional, once it is predicted to gain under 4 meV more in the first or 8 meV in the second, and that gain is counted. One that runs out of steps may have up to 50 meV left. The size correction (after Kumagai and Oba) uses a static permittivity of 10.0 to 15.3 by axis. Of two sites it is on the one that is lowest at a charge of +1, by 0.22 eV in PBEsol. Its other charges were started only there, and on another site its levels may differ.", "VASP then ran DD-RSH-CAM on four of the defect's structures and on the perfect cell, with the atoms held. Those are the states that were stable in r²SCAN or might become so, and the hybrid hasn't tested any other charge. The valence-band top is the perfect cell's highest level, moved by r²SCAN's step from its k-point to the true top, and the gap of 1.2 eV is DD-RSH-CAM's by our DFT code. DD-RSH-CAM's share of exact exchange falls from 100% at short range to 14% at long range, which is the inverse of the crystal's electronic permittivity, and is half way between at 0.4 Å.", "Only the nearest neighbours are listed, so longer bonds may be left out."], "caution": "Some of these results are doubtful; see the notes after them.", "structure": {"cell": {"a": 7.638, "c": 5.724}, "sites": [["Ca", "3f", 0.3083, 0, 0], ["Ca", "3g", 0.6428, 0, 0.5], ["P", "2e", 0, 0, 0.3042], ["P", "4h", "1/3", "2/3", 0.2007]], "relaxed_in": "r²SCAN", "starting_structure": "a calculated one from the Materials Project"}, "values": {"host_band_gap_eV": 1.17, "stable_charges": [1, -1], "further_charges_may_be_stable": true, "transition_levels": [{"charges": "+1/-1", "above_valence_band_eV": 0.29, "below_conduction_band_eV": 0.88}]}, "ground_state": {"method": "r²SCAN", "program": "our DFT code", "energy_above_hull_meV_per_atom": 0, "magnetic_order": "none"}, "notes_on_the_results": {"notes": ["As the Fermi level rises through the gap, the defect's charge goes from +1 to −1. (+1/−1) lies 0.29 eV above the valence-band top and 0.88 eV below the conduction-band bottom. It takes more than one electron at once (negative U), and there the charge 0 lies 0.24 eV higher by a hydrogen-like estimate.", "Counting from the valence-band top, the study from r²SCAN's energies, in HSE06's gap of 1.0 eV, has (0/−1) shallow, about 0.054 eV from the valence-band top by a hydrogen-like model.", "At a charge of +1, it has 1 P at 1.77 Å, where P had 1 P at 2.30 Å, and lies 0.8 Å off the site. At a charge of −1, it has 3 Ca at 2.31 to 2.38 Å and 1 P at 2.80 Å, where P had 1 P at 2.30 Å (of which 1 P is now 3.29 Å away), and lies 0.8 Å off the site.", "At a charge of 0, DD-RSH-CAM leaves a force of 0.8 eV/Å, net of any in the perfect cell, on an atom of a localised state that misses being stable by 0.41 eV, so that state might gain up to some tenths of an eV by relaxing.", "A charge of 0 came out stable in r²SCAN, and here its energy is only an estimate, so the level that skips it may be false.", "The remaining notes are on the crystal's structure and ground state.", "At its size, the gap in r²SCAN is typically 20 to 40% too narrow, by our tests, and can be under half the real one."]}, "run_times": {"this_property": ["Our DFT code, r²SCAN DFPT permittivity and Born charges with their ground state (12 atoms, 96 k-points, 288-point k-mesh for the density and further k-points of its own for the field's response): 65 s on 16 vCPUs (AMD EPYC).", "Our DFT code, RPA@r²SCAN dielectric matrix at one q-point with its ground state (12 atoms, 2 k-points, 1,206 empty bands, 150 eV screening cutoff): 26 s on 16 vCPUs (Intel Xeon).", "Our DFT code, DD-RSH-CAM single point (12 atoms, 80 k-points): 1.9 min on 16 vCPUs (Intel Xeon).", "Our DFT code, DD-RSH-CAM's screened stand-in single point with band energies (12 atoms, 80 k-points, bands at 2 k-points): 2.0 min on 16 vCPUs (Intel Xeon).", "Our DFT code, r²SCAN single point (12 atoms, 36 k-points): 12 s on 4 vCPUs (Intel Xeon).", "Our DFT code, HSE06 single point with band energies (12 atoms, 80 k-points, bands at 2 k-points): 78 s on 16 vCPUs (Intel Xeon).", "Our DFT code, r²SCAN single point with band energies (12 atoms, 80 k-points, bands at 4 k-points): 11 s on 4 vCPUs (Intel Xeon).", "Our DFT code, r²SCAN DFPT Γ-point phonons, permittivity and Born charges with their ground state (12 atoms, 96 k-points, 288-point k-mesh for the density and further k-points of its own for the field's response): 81 s on 16 vCPUs (AMD EPYC).", "pydefect, finite-size charge corrections, 14 runs: 2 to 4 s each on 4 vCPUs (AMD EPYC), summing to 38 s.", "Its runs, timed or not, include those on the perfect crystal, and the semilocal search for the defect's structures."]}}